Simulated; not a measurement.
{"formula": "ZnS", "space_group": "F-43m", "property": "a dopant's or impurity's charge states, levels and formation energy", "of": {"defect": "Ca on Zn's site"}, "series": ["Guests on Zn's site in ZnS (F-43m)", "Ca on Zn's site in different crystals"], "results": {"r²SCAN": {"method": {"name": "r²SCAN supercell at one k-point, searched from several starting structures in PBEsol, corrected for its size, and set against HSE06's band edges, with the energies of the states that are stable or nearly so from a larger supercell of 128 atoms", "program": "VASP 6.6.1 for the supercells and the alignment of the band edges, and our DFT code for the host's permittivities, gap in HSE06 and competing phases, with our own scripts for the search, the relaxations and the size correction", "known_error": "As it's run here, against 16 measured levels of s and p elements on a site (12 in Si or Ge), this method was 0.09 eV off on average, or 7% of the gap (34% at worst), where guessing mid-gap is 31% off. That passed our mark. It gave no value for 2 more. The tests of the method as it's run here weren't blind: the calculation, and our rules for which values count, were refined after results on those cases had been seen, though nothing was fitted to them. Formation energies were checked only for 8 interstitial 3d metals in Si, and were 0.43 eV (16%) from measured ones on average, and mostly too low.", "formation_energies": "They are VASP's, all lowered by 0.02 eV, which is our DFT code's difference from it on single points at a charge of 0, each with its own elements. That is because VASP's PAW files here are lighter."}, "values": {"host_band_gap_in_HSE06_eV": 3.38, "stable_charges": [0], "transition_levels": [], "formation_energy_with_fermi_level_at_valence_band_top_eV": {"+2": 1.95, "0": 1.36}, "formation_energy_with_fermi_level_in_mid_gap_eV": 1.36, "growth_for_these_energies": {"favours_the_defect": "most", "chemical_potentials_from_elements_at_0_K_eV": {"Ca": -2.93, "Zn": 0.0}, "in_equilibrium_with": ["solid CaS from the Materials Project"]}}, "bader_charges": {"method": "Bader's partition of r²SCAN's density in our DFT code, on VASP's structures and spins, in units of e. They are usually much smaller than formal charges.", "by_the_cell's_charge": {"0": {"guest": 1.48, "atom_that_it_replaces": 0.97, "nearest_neighbours": [{"element": "S", "count": 4, "mean_charge": -1.09, "in_the_perfect_crystal": -0.97}]}}}, "second_code": {"method": "Our DFT code repeated the stable states in r²SCAN as single points on VASP's structures and spins, with its own PAW files and its own energies of the elements. It then searched each for a lower electronic state, with the spin free and the atoms held. The structures, the band edges, any change in a larger supercell and any hydrogen-like estimate are taken from the first calculation, so those aren't checked.", "formation_energy_from_the_elements_in_mid_gap": {"VASP_eV": -1.55, "dft_eV": -1.57, "difference_as_percent": -1.4}, "search_by_charge": {"0": "It found no state more than 0.05 eV lower."}}}, "HSE06": {"method": {"name": "HSE06 supercell at one k-point, with the atoms relaxed from where r²SCAN left them after a search in PBEsol, and corrected for its size, with r²SCAN's changes of energy in a larger supercell of 128 atoms", "program": "Our DFT code, after the semilocal runs in VASP 6.6.1, with our own scripts for the search, the relaxations and the size correction", "known_error": "As it's run here, against 18 measured levels of s and p elements on a site (13 in Si or Ge), this method was 0.08 eV off on average, or 9% of the gap (36% at worst), and mostly too high, where guessing mid-gap is 32% off. That passed our mark. The tests of the method as it's run here weren't blind: the calculation, and our rules for which values count, were refined after results on those cases had been seen, though nothing was fitted to them."}, "values": {"host_band_gap_eV": 3.38, "stable_charges": [0], "transition_levels": []}}, "DD-RSH-CAM": {"method": {"name": "DD-RSH-CAM supercell at one k-point, with the atoms relaxed from where r²SCAN left them after a search in PBEsol, and corrected for its size, with r²SCAN's changes of energy in a larger supercell of 128 atoms", "program": "Our DFT code, after the semilocal runs in VASP 6.6.1, with our own scripts for the search, the relaxations and the size correction", "known_error": "As it's run here, against 16 measured levels of s and p elements on a site (13 in Si or Ge), this method was 0.10 eV off on average, or 10% of the gap (42% at worst), and mostly too high, where guessing mid-gap is 31% off. That passed our mark. It gave no value for 2 more. The tests of the method as it's run here weren't blind: the calculation, and our rules for which values count, were refined after results on those cases had been seen, though nothing was fitted to them."}, "values": {"host_band_gap_eV": 4.09, "stable_charges": [2, 0], "further_charges_may_be_stable": true, "transition_levels": [{"charges": "+2/0", "above_valence_band_eV": 0.14, "below_conduction_band_eV": 3.95}]}}}, "agreement": "The functionals r²SCAN, HSE06 and DD-RSH-CAM disagree on whether this defect can turn positive (a donor level): in r²SCAN and HSE06 it is stable at a charge of 0; in DD-RSH-CAM at +2 and 0. A level counts here however deep it is, and needn't dope the crystal. Further charges may be stable in DD-RSH-CAM. No level has a value in two of them. These results aren't independent: the hybrids start from r²SCAN's structures and spins, or from each other's, and try no other charge, and r²SCAN takes HSE06's band edges.", "formation_energy_from_the_elements_in_mid_gap": {"about": "The guest comes from its element at 0 K, and any atom that it replaces returns to its own, so no compound limits their chemical potentials. The Fermi level is in the middle of HSE06's gap, and each method has its own lowest charge there. The elements have r²SCAN's structures and magnetic orders in each method, but for weak moments and moves worth under 0.05 eV, and any change that r²SCAN found in a larger supercell is added in each. Unless it's noted otherwise, the r²SCAN and rev-vdW-DF2 values are VASP's, shifted by our DFT code's difference from it on single points in r²SCAN. The HSE06 value comes from the same code and supercells as its levels, with no dispersion forces. The rev-vdW-DF2 value comes from single points in VASP on r²SCAN's structures and spins, at each charge within 0.5 eV of the lowest in r²SCAN. HSE06's and rev-vdW-DF2's formation energies haven't been checked against measurements.", "r²SCAN": {"program": "VASP, shifted towards our DFT code", "charge": 0, "energy_eV": -1.57}, "HSE06": {"program": "our DFT code", "charge": 0, "energy_eV": -1.31, "by_charge_with_fermi_level_at_valence_band_top_eV": {"0": -1.31}}, "rev-vdW-DF2": {"program": "VASP, shifted towards our DFT code", "charge": 0, "energy_eV": -1.5}, "agreement": {"on_the_sign": "they agree", "spread_eV": 0.26, "spread_as_percent_of_the_mean_size": 18}}, "explaining_quantities": {"about": "These are for the first supercell, and the charges that came out stable, except those whose energy is only an estimate. Each functional relaxes from the last one's structure, and stops once it's predicted to gain under 8 meV more (16 in r²SCAN, after its first step), so distances may be a few hundredths of an Å off its own minimum, or still the last one's. One k-point can split bonds that should be equal, by as much as 6% for a soft centre in a narrow gap, and so a splitting of that size doesn't show a real distortion. A guest's move off its site may be false too. Orbitals are Kohn–Sham ones at the supercell's one k-point, which misses the band edges, and count from that functional's own valence-band top with no correction for the cell's charge, so they aren't transition levels. The nearest atoms needn't all be bonded.", "host_band_edges_on_r²SCAN's_structure_with_the_mean_potentials_aligned": {"r²SCAN": {"valence_band_top_eV": 0.0, "conduction_band_bottom_eV": 2.7}, "HSE06": {"valence_band_top_eV": -0.45, "conduction_band_bottom_eV": 2.92}}, "host_static_permittivity_in_r²SCAN_principal_values": [8.5, 8.5, 8.5], "r²SCAN": {"moments_and_shares": "within VASP's atomic spheres", "nearest_atoms_of_the_replaced_atom_Å": {"S": [2.33, 2.33, 2.34, 2.34]}, "by_charge": {"0": {"no_atom_moved_in_this_functional": true, "nearest_atoms_Å": {"S": [2.58, 2.58, 2.6, 2.61]}, "guest_off_its_site_Å": 0.06, "largest_move_of_a_host_atom_Å": 0.28, "the_cell's_moment_μB": 0, "highest_filled_orbital": {"eV": -0.09, "percent_on_the_guest": 1}, "lowest_empty_orbital": {"eV": 3.62, "percent_on_the_guest": 0}}}}, "HSE06": {"moments_and_shares": "Hirshfeld's and Voronoi's, in our DFT code", "nearest_atoms_of_the_replaced_atom_Å": {"S": [2.33, 2.33, 2.34, 2.34]}, "by_charge": {"0": {"no_atom_moved_in_this_functional": true, "nearest_atoms_Å": {"S": [2.58, 2.58, 2.6, 2.61]}, "guest_off_its_site_Å": 0.06, "largest_move_of_a_host_atom_Å": 0.28, "the_cell's_moment_μB": 0, "highest_filled_orbital": {"eV": -0.13, "percent_on_the_guest": 1}, "lowest_empty_orbital": {"eV": 4.34, "percent_on_the_guest": 1}}}}, "DD-RSH-CAM": {"moments_and_shares": "Hirshfeld's and Voronoi's, in our DFT code", "nearest_atoms_of_the_replaced_atom_Å": {"S": [2.33, 2.33, 2.34, 2.34]}, "by_charge": {"+2": {"nearest_atoms_Å": {"S": [2.59, 2.59, 2.65, 3.07, 3.1, 3.1, 3.18], "Zn": [3.04, 3.04, 3.17]}, "guest_off_its_site_Å": 1.51, "largest_move_of_a_host_atom_Å": 1.06, "the_cell's_moment_μB": 0, "highest_filled_orbital": {"eV": -0.09, "percent_on_the_guest": 2}, "lowest_empty_orbital": {"eV": 3.45, "percent_on_the_guest": 2}}, "0": {"nearest_atoms_Å": {"S": [2.57, 2.57, 2.58, 2.59]}, "guest_off_its_site_Å": 0.07, "largest_move_of_a_host_atom_Å": 0.27, "the_cell's_moment_μB": 0, "highest_filled_orbital": {"eV": -0.14, "percent_on_the_guest": 1}, "lowest_empty_orbital": {"eV": 5.09, "percent_on_the_guest": 1}}}}}, "structure": {"host": {"relaxed_in": "r²SCAN", "relaxed_by": "our DFT code", "cell": {"a": 5.39}, "sites": [["Zn", "4a", 0, 0, 0], ["S", "4c", 0.25, 0.25, 0.25]], "starting_structure": "a measured one from the Crystallography Open Database"}, "defect_in_r²SCAN": {"supercell_vectors_Å": [[-8.085, 0.0, 8.085], [0.0, 8.085, 8.085], [-8.085, 8.085, 0.0]], "the_16_nearest_atoms_from_the_guest_by_charge_Å": {"0": [["S", -1.52, -1.45, 1.5], ["S", 1.5, -1.44, -1.52], ["S", 1.48, 1.55, 1.47], ["S", -1.48, 1.54, -1.49], ["Zn", 0.0, -2.68, 2.73], ["Zn", 2.73, -2.67, -0.01], ["Zn", -0.01, -2.67, -2.75], ["Zn", -2.74, -2.67, -0.01], ["Zn", 2.72, 0.06, 2.71], ["Zn", -2.74, 0.07, 2.72], ["Zn", -2.73, 0.06, -2.73], ["Zn", 2.73, 0.07, -2.75], ["Zn", -0.01, 2.79, 2.71], ["Zn", 2.72, 2.79, -0.02], ["Zn", -2.73, 2.79, 0.0], ["Zn", 0.0, 2.78, -2.73]]}}}, "notes": {"on all the methods": ["Charges from +2 to −2 were calculated, in a supercell of 54 atoms whose images lie 11.4 Å apart. There, at one mean-value k-point, away from Γ, VASP relaxed 22 defect structures with PBEsol, and then, with r²SCAN, the best at each charge that the defect held. A relaxation stops, often at its first step in the second functional, once it is predicted to gain under 4 meV more in the first or 8 meV in the second (16 after its first step), and that gain is counted. One that runs out of steps may have up to 50 meV left. The size correction (after Kumagai and Oba) uses a static permittivity of 8.5. Of the structures in PBEsol, 4 began from random distortions, at a charge of 0. Where PBEsol left other forms near the best there, the lowest few were relaxed in r²SCAN too. Last, one in PBEsol began from the best structure of a nearby charge. That stage found no clearly lower state that is counted.", "An electron that might trap itself beside it wasn't sought.", "Only the nearest neighbours are listed, so longer bonds may be left out.", "Every value leaves out spin–orbit coupling, which in r²SCAN narrows the host's gap by 0.02 eV (1%).", "The host was relaxed with its symmetry kept. On a coarser k-mesh that both codes took, VASP's gap with the supercell's PAW files differs from our DFT code's in HSE06 by −0.023 eV (−0.7%), and in DD-RSH-CAM by −0.018 eV (−0.4%).", "DD-RSH-CAM's share of exact exchange comes from the electronic permittivity in r²SCAN, and wasn't made self-consistent. Fitted to the screening in the random-phase approximation on r²SCAN's bands, its inverse range is 1.30 Å⁻¹.", "The search can still miss a lower structure. In 91 settled defects of a random sample, twelve further random starting structures at each charge that they held lowered the least energy at some Fermi level by over 0.1 eV in 11, in r²SCAN's first supercell. The median of those falls was 0.4 eV (17% of the gap), and the largest 1.9 eV. Counting unstable charges too, 27 of 424 states fell by over 0.1 eV. This record's values include no such further random structures.", "To scale any error here, 0.1 eV is 3% of this crystal's gap in HSE06. The tests and other runs of ours that the methods' notes cite mostly used earlier builds of the programs."], "on r²SCAN": ["Aligned by the mean electrostatic potential, HSE06's valence-band top lies 0.45 eV below r²SCAN's, and its conduction-band bottom 0.22 eV above r²SCAN's, whose gap is 2.70 eV with the supercell's settings. Unless it is said below, a deep level stays put while those edges move, so its depth changes by that edge's shift.", "With r²SCAN, VASP also relaxed the states that are stable or nearly so in a larger supercell, of 128 atoms whose images lie 15.2 Å apart, and corrected them likewise. That changed their energies by −0.11 eV at 0. The results include those changes, while the structures are the first cell's. Any other charge takes the change of the nearest one that was repeated. Counting from the valence-band top, the first cell alone gave no level in the gap. A still larger cell might move the formation energy by up to as much again, either way.", "The defect is neutral at every Fermi level, with no level in the gap. No positive state was found to be stable in the gap (though the crossing (+2/0) lies only 0.30 eV inside the valence band).", "At a charge of 0, it has 4 S at 2.58 to 2.61 Å, where Zn had 4 S at 2.33 Å.", "At a charge of +2 it or the atoms near it can rearrange, but the best such structure that was found misses being stable by 0.59 eV where it comes nearest: it has 6 S at 2.61 to 3.15 Å and 3 Zn at 3.06 to 3.18 Å, where Zn had 4 S at 2.33 Å, and lies 1.5 Å off the site, and 2 S atoms have moved 0.8 to 1.0 Å off their sites, and two S have formed a bond of 2.11 Å.", "HSE06 often makes so wide a gap too narrow, by a few tenths of an eV or, in the widest, by over 2 eV, so levels may lie further from one edge or both than is given, and one just inside the true gap may be missed. The edges' error also passes into the formation energies of charged states, and of those with a shallow or localised carrier.", "The chemical potentials rest on energies at 0 K in r²SCAN, by our DFT code, of the elements, the host and any competing phases, each relaxed within its symmetry and searched for lower magnetic states in small cells. Those phases were picked from lists of known and predicted crystals by earlier calculations and learned potentials' estimates, so one may have been missed. Unmeasured cells that seem to be only the host with a little of the guest weren't counted.", "The formation energy depends only on the difference between the two chemical potentials, and other pairs may give the same."], "on HSE06": ["Our DFT code then relaxed the perfect cell and two of the defect's structures in HSE06, on the same lattice. The perfect cell's atoms hardly moved. The valence-band top is the perfect cell's highest level, moved by HSE06's step from its k-point to the true top, and the gap of 3.4 eV is HSE06's by our DFT code.", "At each structure's end our DFT code searched for a lower electronic state, with the net spin free. The atoms were held in that search, so it can miss a state that is lower only once they have moved. For the states that count it found none more than 0.03 eV lower.", "With r²SCAN, VASP also relaxed the states that are stable or nearly so in a larger supercell, of 128 atoms whose images lie 15.2 Å apart, and corrected them likewise. That changed their energies by −0.11 eV at 0. HSE06 wasn't run in that cell, and its energies at those charges are given the same changes. Any other charge takes the change of the nearest one that was repeated.", "The defect is neutral at every Fermi level, with no level found in the gap. No positive state was found to be stable in the gap (though the crossing (+2/0) lies only 0.26 eV inside the valence band). No negative state was found to be stable in the gap.", "Counting from the valence-band top, the study from r²SCAN's energies, in the same gap, has no level in the gap.", "At a charge of 0, it has 4 S at 2.58 to 2.61 Å, where Zn had 4 S at 2.33 Å.", "At a charge of +2 it can rearrange, but the best such structure that was found misses being stable by 0.52 eV where it comes nearest: it has 6 S at 2.59 to 3.14 Å and 2 Zn at 3.04 Å, where Zn had 4 S at 2.33 Å, and lies 1.5 Å off the site, and 2 S atoms have moved 0.8 to 1.0 Å off their sites, and two S have formed a bond of 2.09 Å.", "The defect's own relaxation in HSE06 gained 0.02 eV at +2 and 0.00 eV at 0.", "HSE06 often makes so wide a gap too narrow, by a few tenths of an eV or, in the widest, by over 2 eV, so levels may lie further from one edge or both than is given, and one just inside the true gap may be missed."], "on DD-RSH-CAM": ["Our DFT code then relaxed the perfect cell and two of the defect's structures in DD-RSH-CAM, on the same lattice. The perfect cell's atoms hardly moved. The valence-band top is the perfect cell's highest level, moved by DD-RSH-CAM's step from its k-point to the true top, and the gap of 4.1 eV is DD-RSH-CAM's by our DFT code. DD-RSH-CAM's share of exact exchange falls from 100% at short range to 18% at long range, which is the inverse of the crystal's electronic permittivity, and is half way between at 0.4 Å.", "At each structure's end our DFT code searched for a lower electronic state, with the net spin free. The atoms were held in that search, so it can miss a state that is lower only once they have moved. For the states that count it found none more than 0.03 eV lower.", "With r²SCAN, VASP also relaxed the states that are stable or nearly so in a larger supercell, of 128 atoms whose images lie 15.2 Å apart, and corrected them likewise. That changed their energies by −0.11 eV at 0. DD-RSH-CAM wasn't run in that cell, and its energies at those charges are given the same changes. Any other charge takes the change of the nearest one that was repeated.", "As the Fermi level rises through the gap, the defect's charge goes from +2 to 0. (+2/0) lies 0.14 eV above the valence-band top and 3.95 eV below the conduction-band bottom. It takes more than one electron at once, and there the charge +1 lies at most 0.14 eV higher (which is what a free hole adds to the charge of 0), so the size of any negative U isn't known. No negative state was found to be stable in the gap.", "Counting from the valence-band top, the study from r²SCAN's energies, in HSE06's gap of 3.4 eV, has no level in the gap.", "At a charge of 0, it has 4 S at 2.58 Å, where Zn had 4 S at 2.33 Å. At a charge of +2, it has 6 S at 2.59 to 3.10 Å and 2 Zn at 3.04 Å, where Zn had 4 S at 2.33 Å, and lies 1.5 Å off the site, and 2 S atoms have moved 0.8 to 1.1 Å off their sites, and two S have formed a bond of 2.08 Å.", "The defect's own relaxation in DD-RSH-CAM gained 0.06 eV at +2 and 0.01 eV at 0.", "That near the valence-band top, and at so high a charge, (+2/0) may not lie in the gap at all, given the error of the correction for the cell's size.", "This Ca has no valence electron left to give once the defect's charge is 0, so at +2 the further holes are on the host's atoms."]}, "run_times": ["HSE06 single point, with a search for lower states, in our DFT code (54 atoms): 116 s on 8 vCPUs (AMD EPYC).", "HSE06 relaxation, with a search for lower states, in our DFT code, 3 runs (54 atoms): 53 to 376 s each on 8 vCPUs (AMD EPYC, Intel Xeon).", "HSE06 band edges of the host in our DFT code (2 atoms): 4 s on 16 vCPUs (AMD EPYC).", "DD-RSH-CAM single point, with a search for lower states, in our DFT code (54 atoms): 165 s on 8 vCPUs (AMD EPYC).", "DD-RSH-CAM relaxation, with a search for lower states, in our DFT code, 3 runs (54 atoms): 70 to 637 s each on 8 vCPUs (AMD EPYC, Intel Xeon).", "DD-RSH-CAM band edges of the host in our DFT code (2 atoms): 7 s on 16 vCPUs (AMD EPYC).", "HSE06 single point of a reference in our DFT code, 2 runs (1 to 2 atoms): 12 to 15 s each on 8 vCPUs (AMD EPYC).", "r²SCAN single point, with a search for lower states, in our DFT code, 2 runs (54 atoms): 35 to 119 s each on 8 vCPUs (AMD EPYC, Intel Xeon).", "r²SCAN single point of a reference in our DFT code, 2 runs (1 to 2 atoms): 3 to 4 s each on 8 vCPUs (AMD EPYC)."]}